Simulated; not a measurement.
{"formula": "LaSc2NiRh2Sn3", "space_group": "Amm2", "property": "optical response and colour of a metal", "method": {"name": "r²SCAN", "program": "dft", "known_error": "In our tests on 21 metals, its reflectance near 633 nm missed the measured one by 4 percentage points in the median, but by 19 to 28 in copper, TiN and AuAl₂, and in an earlier test by 38 in VN."}, "notes": ["The spectrum is that of independent particles, without local fields or spin–orbit coupling. The free electrons' damping isn't calculated, but taken as 0.1 eV. The transitions between bands are smeared by 0.1 eV, and their lifetimes, which would smooth peaks and dips, are left out.", "A reflectance is a flat surface's at normal incidence, and the colour is that of its mirror reflection in daylight. They and ε are means over polarisations. The film is free-standing and has that mean ε, and the sunlight is AM1.5G. The sphere is far smaller than the wavelength, and a value for a range is a mean over photon energy.", "r²SCAN misplaces the f levels of La, so the transitions from or to them are unreliable.", "The lowest plasmon is taken as the first energy at which ε₁ rises through zero with an ε₂ under 2, or under 5 if that zero is sharp. The strongest peak of energy loss can lie far higher. Over 8 eV ε₁ often grazes zero, so the plasmon can be many eV wide, and another zero could have counted. Its energy hasn't been tested against measurement."], "values": {"unscreened_plasma_energy_of_free_electrons_eV": 3.13, "least_unscreened_plasma_energy_over_polarisations_eV": 2.17, "polarisation_of_plasmon_and_onset": "along a", "lowest_plasmon_eV": 13.87, "interband_onset_eV": null, "reflectance_percent": {"450 nm": 52, "550 nm": 51, "633 nm": 53, "650 nm": 53}, "permittivity_at_633_nm": {"ε1": 4.6, "ε2": 22}, "interband_ε2": {"0.5 eV": 37, "0.75 eV": 17, "1 eV": 28, "1.25 eV": 29, "1.5 eV": 26, "2 eV": 22, "3 eV": 17, "5 eV": 9.4}, "colour_CIELAB": {"L*": 77, "a*": 2, "b*": 0, "C*": 2}, "sunlight_absorbed_by_an_opaque_piece_percent": 46, "daylight_through_a_10_nm_film_percent": 22, "width_of_hyperbolic_range_eV": 0.0, "absorption_of_a_small_sphere_in_water_um2_per_um3": {"400 to 700 nm": 12, "700 to 1350 nm": 4.2}, "mean_interband_ε2_from_800_to_2500_nm": 26}, "structure": {"cell": {"a": 3.671, "b": 12.952, "c": 7.508}, "sites": [["La", "2a", 0, 0, 0], ["Sc", "4d", 0, 0.2024, 0.3871], ["Ni", "2a", 0, 0, 0.5872], ["Rh", "4e", 0.5, 0.171, 0.0849], ["Sn", "2b", 0.5, 0, 0.3444], ["Sn", "4e", 0.5, 0.1342, 0.7089]], "relaxed_in": "r²SCAN", "starting_structure": "a calculated one from the Open Quantum Materials Database"}, "ground_state": {"method": "r²SCAN", "program": "dft", "energy_above_hull_meV_per_atom": 94, "magnetic_order": "none"}, "notes_on_the_results": {"notes": ["The free electrons' plasma energy is 3.13 eV (4.4 along a, 2.2 along b and 2.3 along c). The plasmon is given for light polarised along a, where the crystal conducts best. That polarisation's ε₁ first rises through zero at 0.80 eV, but with an ε₂ of 22 that is too damped to count as a plasmon. The lowest zero that is sharp, or has little loss, is the plasmon at 13.87 eV.", "Up to 8 eV, the mean ε₂ of the transitions between bands has a local peak of 30 at 1.2 eV. For light polarised along a, the ε₂ of the transitions between bands is already over 1 at 0.3 eV, the lowest energy that is looked at, so no onset is given. A clear window, in which it stays under 1 just above the plasmon, is looked for only where the plasmon lies under 5 eV.", "At 633 nm, depending on the polarisation, it reflects 50% along a, 55% along b and 53% along c, a contrast of 4 points by the unrounded values.", "The absorption of a small sphere of it in water has no strong, clear peak between 0.5 and 5 eV, but rises to 57 μm² per μm³ by 5 eV. The sphere's plasmon needs ε₁ near −3.5 and a small ε₂.", "From 1.13 eV to 1.84 eV, ε₁ is negative for one polarisation and positive for another, and that is the widest of several such stretches. But to count as hyperbolic it has to be larger in size than ε₂ in both, and no such range is 0.05 eV wide. Within that stretch it comes nearest at 1.48 eV, where ε is −4.2 + 25i along a, 7.8 + 30i along b and 13 + 25i along c."]}, "run_times": {"this_property": ["r²SCAN single point with independent-particle optics (9 atoms, 360 k-points, 90-point k-mesh for the optics, 154 bands, k·p interpolation between the k-points): 1.9 min on 4 vCPUs (AMD EPYC)."]}}